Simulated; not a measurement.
{"formula": "Ta2VRu5B2", "space_group": "P4/mbm", "property": "relaxed structure and formation energy", "method": {"name": "r²SCAN", "program": "dft", "known_error": "On alloys and other crystals with few anions or none in our tests, it missed measured formation enthalpies by 0.05 eV per atom and volumes by 1.5% on average. Its competing phases and elements may have used any of our builds. Put on one zero, their energies agreed within 0.13 meV per atom in nine of ten, but about one magnetic run in fifty ended in another state."}, "notes": ["A learned potential took the relaxation's first steps, and DFT finished it. No distortion of lower symmetry was looked for, except any that an order of spins or orbitals brings, so the crystal may be unstable against one.", "The values with spin–orbit coupling rest on a further run, with no atom moved. All the others leave it out.", "The hull is built from a list of measured and predicted phases of these elements, in the same method. Most of those were relaxed by a learned potential and then loosely by DFT, which in a few left the potential's cell as it was.", "In our tests the cohesive energies of 22 transition metals missed by 0.4 eV per atom on average, and a compound carries its elements' errors in proportion.", "The states at the Fermi level are averaged over about 0.1 eV.", "A label such as Ru1 counts that element's sites, in the structure's order.", "Our list of phases has no other structure of this formula, so none was compared."], "values": {"formation_energy_eV_per_atom": -0.585, "energy_above_hull_meV_per_atom": 0, "cohesive_energy_eV_per_atom": 7.03, "band_gap_eV": 0.0, "states_at_fermi_level_per_eV_per_atom": 0.24, "unenhanced_sommerfeld_coefficient_mJ_per_K2_per_mol_of_atoms": 0.57, "density_g_per_cm3": 12.3, "volume_Å3_per_atom": 12.69, "magnetic_order": "none", "formation_energy_with_spin_orbit_eV_per_atom": -0.585, "band_gap_with_spin_orbit_eV": 0.0, "states_at_fermi_level_with_spin_orbit_per_eV_per_atom": 0.24, "dimensions_of_bonding": 3, "is_polar": false, "nearest_neighbours_Å": {"Ru–B": 2.17, "V–Ru": 2.55, "Ta–B": 2.62}, "neighbours": {"Ta": "3 B (1 at 2.62 and 2 at 2.82 Å), 10 Ru (2 at 2.75, 4 at 2.79 and 4 at 2.91 Å), 2 Ta at 2.96 Å and 2 V at 3.41 Å", "V": "8 Ru at 2.55 Å, 2 V at 2.96 Å and 4 Ta at 3.41 Å", "Ru1": "4 B at 2.19 Å, 6 Ru (4 at 2.73 and 2 at 2.96 Å) and 4 Ta at 2.75 Å", "Ru2": "2 B at 2.17 Å (86° apart), 2 V at 2.55 Å, 6 Ru at 2.73 to 2.96 Å and 4 Ta (2 at 2.79 and 2 at 2.91 Å)", "B": "6 Ru (4 at 2.17 and 2 at 2.19 Å) and 3 Ta (1 at 2.62 and 2 at 2.82 Å)"}, "lowest_mixture_of_other_formulas": [{"formula": "Ta3Ru5B2", "space_group": "P4/mbm", "share_of_atoms": 0.667, "formation_energy_eV_per_atom": -0.583, "structure_is_from": "the Materials Project"}, {"formula": "VB", "space_group": "Cmcm", "share_of_atoms": 0.133, "formation_energy_eV_per_atom": -0.917, "structure_is_from": "the Materials Project"}, {"formula": "Ru", "share_of_atoms": 0.111}, {"formula": "V3Ru5", "space_group": "Pbam", "share_of_atoms": 0.089, "formation_energy_eV_per_atom": -0.29, "structure_is_by_analogy": true}], "energy_above_that_mixture_meV_per_atom": -49}, "structure": {"cell": {"a": 9.262, "c": 2.958}, "sites": [["Ta", "4g", 0.1767, 0.6767, 0], ["V", "2a", 0, 0, 0], ["Ru", "2c", 0, 0.5, 0.5], ["Ru", "8j", 0.0703, 0.2132, 0.5], ["B", "4g", 0.3764, 0.8764, 0]], "relaxed_in": "r²SCAN", "before_relaxation": {"source": "a calculated one from the Alexandria database", "space_group": "P4/mbm", "cell": {"a": 9.331, "c": 2.979}, "sites": [["Ta", "4g", 0.1769, 0.6769, 0], ["V", "2a", 0, 0, 0], ["Ru", "2c", 0, 0.5, 0.5], ["Ru", "8j", 0.07, 0.2136, 0.5], ["B", "4g", 0.3763, 0.8763, 0]]}}, "notes_on_the_results": {"notes": ["The formation energy is relative to bcc Ta, bcc V, hcp Ru and α-rhombohedral B.", "The relaxed crystal is itself among the listed phases, one from Alexandria.", "No lower state came from starting with parallel or opposed spins.", "Its electrons could fill whole bands, but these overlap the next by at least 1.52 eV."]}, "run_times": {"relaxation_and_ground_state": ["The learned potential PET-OMat, first guess at the structure, which DFT may not use (20 atoms): 6 s on 4 vCPUs (AMD EPYC).", "r²SCAN single point, 7 runs (20 atoms): from 19 s (126 k-points, light settings) to 71 s (126 k-points, spin-polarised, light settings) on 4 vCPUs (Intel Xeon), summing to 4.8 min.", "r²SCAN single point, 5 runs: from 14 s (20 atoms, 352 k-points) to 53 s (40 atoms, 72 k-points, spin-polarised, light settings) on 16 vCPUs, summing to 2.4 min.", "r²SCAN relaxation (20 atoms, 144 k-points, 4 steps): 15 s on 16 vCPUs (Intel Xeon).", "r²SCAN single point with band energies (20 atoms, 162 k-points, bands at 114 k-points): 27 s on 16 vCPUs (Intel Xeon).", "r²SCAN single point with density of states (20 atoms, 108 k-points, 864-point k-mesh for the density of states): 20 s on 16 vCPUs (Intel Xeon).", "r²SCAN+SOC single point with density of states (20 atoms, 108 k-points, 864-point k-mesh for the density of states): 98 s on 16 vCPUs (Intel Xeon).", "Together these used 1.7 vCPU-hours."]}}